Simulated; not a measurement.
{"formula": "GeSe", "space_group": "Fm-3m", "property": "vacancy", "of": {"defect": "Se vacancy", "charge": 0}, "method": {"name": "r²SCAN supercell, relaxed in a fixed cell", "program": "dft", "known_error": "In 25 pure metals the vacancy's energy was 0.3 eV from the measured one on average and up to 1.1 eV off; no alloy or metallic compound was checked, and of magnetic compounds only two oxides, whose O vacancies were 0.3 and 0.9 eV too high."}, "notes": ["It is in a supercell of 64 atoms that repeats every 11.2 Å.", "In the compound the chemical potential of Se is at most its element's, and wherever it is lower, the vacancy costs less by as much.", "The remaining notes are on the crystal's structure and ground state.", "A real form can lie above another if it is made at high pressure or temperature. DFT can also misrank two forms, as r²SCAN puts rutile above anatase, and hcp Co above bcc."], "caution": "Some of these results are doubtful; see the notes after them.", "structure": {"cell": {"a": 5.619}, "sites": [["Ge", "4a", 0, 0, 0], ["Se", "4b", 0.5, 0.5, 0.5]], "relaxed_in": "r²SCAN", "starting_structure": "a calculated one from the Materials Project"}, "values": {"formation_energy_with_its_atom_put_in_its_element_eV": 2.48, "the_same_with_no_atom_moved_eV": 2.5, "element_as": "trigonal Se (space group P3_121)", "change_of_net_moment_muB": 0.0}, "ground_state": {"method": "r²SCAN", "program": "dft", "energy_above_hull_meV_per_atom": 100, "magnetic_order": "none"}, "notes_on_the_results": {"notes": ["Another defect let the crystal relax to a form that is 14 meV per atom lower, so the crystal is unstable at 0 K, and these numbers are for the undistorted form.", "Relaxing moves the nearest atoms: 6 Ge by 0.02 Å inwards on average.", "The final run's finer k-points lowered the vacancy's energy by 0.22 eV, which is included. A learned potential (PET-OMat) finds the crystal itself ready to distort, which may be its own error, so DFT started from the undistorted crystal. Other minima weren't looked for, and one may be lower.", "The remaining notes are on the crystal's structure and ground state.", "Another structure of this formula, one from Alexandria in space group R-3m, whose strongest bonds, judged by their lengths, form layers, lies 97 meV per atom below the crystal.", "Another structure of this formula, a measured one (COD 1528768) in space group Pnma, whose strongest bonds, judged by their lengths, form layers, lies 64 meV per atom below the crystal.", "The ground state's bands, in r²SCAN, touch or overlap only slightly, and that functional can close a real gap."]}, "run_times": {"this_property": ["The learned potential PET-OMat, relaxations of a supercell with a vacancy (63 atoms, 1 defect position): 33 s on 16 vCPUs (Intel Xeon).", "r²SCAN relaxation in a fixed cell, 2 runs (2×2×2 k-mesh): 29 s (64 atoms, 3 steps) and 33 s (63 atoms, 4 steps) on 16 vCPUs (AMD EPYC).", "r²SCAN single point, 3 runs (63 atoms): from 39 s to 55 s (both of those: 2×2×2 k-mesh, spin-polarised) on 16 vCPUs (AMD EPYC), summing to 2.2 min.", "r²SCAN single point, 3 runs: from 5 s (2 atoms, 256 k-points) to 71 s (63 atoms, 2×2×2 k-mesh) on 4 vCPUs (AMD EPYC), summing to 82 s.", "Together these used 67 vCPU-minutes.", "Its runs, timed or not, include those on the perfect crystal, but not any shared ones behind its element's energy."]}}